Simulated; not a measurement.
{"formula": "Mn2(HPO3)F2", "space_group": "Pnma", "property": "refractive index and optical absorption", "method": {"name": "r²SCAN+U by independent particles, moved to HSE06's gap, without excitons, local fields, phonons or spin–orbit coupling", "program": "dft", "known_error": "We have no test on magnets, and in our tests on 54 other crystals with direct gaps over 1.2 eV, it missed the refractive index measured below the gap by 3% on average."}, "notes": ["In a magnet one shift for all transitions is crude, and those within an ion's own shell, which colour many such crystals, are missing.", "The onsets share the error of HSE06's gap. We have no test on such salts of divalent manganese, and in our tests on ten ionic halides without moments, to which it gave 4 to 6 eV, HSE06 was 1.1 to 2.6 eV narrower than the measured band gap.", "The remaining notes are on the crystal's structure and ground state.", "In our tests on oxides of divalent Mn or Ni, the gap in r²SCAN with a U was mostly too narrow, by up to 1.8 eV.", "r²SCAN+U can choose the wrong magnetic order, or give one to a crystal that really has none."], "structure": {"cell": {"a": 7.586, "b": 10.234, "c": 5.53}, "sites": [["Mn", "8d", 0.0978, 0.0616, 0.2508], ["H", "4c", 0.2632, 0.25, 0.6865], ["P", "4c", 0.3356, 0.25, 0.9179], ["O", "4c", 0.1819, 0.25, 0.1012], ["O", "8d", 0.0518, 0.6265, 0.4419], ["F", "8d", 0.1547, 0.5453, 0.9277]], "relaxed_in": "r²SCAN+U (U = 1.7 eV on Mn)", "starting_structure": "a measured one from the Crystallography Open Database"}, "values": {"refractive_index_at_long_wavelengths": 1.62, "electronic_permittivity": 2.62, "refractive_index_at_589_nm": 1.63, "refractive_index_at_589_nm_by_polarisation": {"along a": 1.63, "along b": 1.64, "along c": 1.62}, "birefringence_at_long_wavelengths": 0.02, "birefringence_at_589_nm": 0.021, "abbe_number": 62, "onset_of_direct_absorption_at_1_per_μm_eV": 6.22, "onset_above_band_gap_eV": 0.35, "onset_of_direct_absorption_at_10_per_μm_eV": 6.77, "direct_absorption_at_589_nm_per_μm": 0, "efficiency_of_an_ideal_solar_cell_0.5_μm_thick_by_direct_absorption_percent": 0.0}, "ground_state": {"method": "r²SCAN+U", "program": "dft", "energy_above_hull_meV_per_atom": 0, "magnetic_order": "antiferromagnetic"}, "notes_on_the_results": {"notes": ["Every transition is moved up by 1.08 eV, which makes the least direct gap 5.92 eV, as in HSE06. The band gap in HSE06 is 5.88 eV, and without phonons nothing is absorbed between the two.", "The transition across r²SCAN+U's least direct gap, at Γ, is forbidden or nearly so: its Kane energy 2|p|²/m is under 0.01 eV. The first transition at that point whose mean Kane energy is 1 eV or more lies 2.46 eV higher.", "Direct absorption that is under 1 per μm, but can still matter in a thick piece, begins at the least direct gap of 5.92 eV.", "Some polarisation reaches 1 per μm at 6.10 eV, and at 6.28 eV all of them do, a spread of 0.18 eV. By axis, it is first reached at 6.23 eV along a, 6.10 eV along b and 6.28 eV along c.", "Up to 13 eV, the mean ε₂, smoothed, has peaks of 0.54 at 6.8 eV and 2.8 at 10.9 eV."]}, "run_times": {"this_property": ["HSE06 single point with band energies (36 atoms, 18 k-points, bands at 7 k-points, spin-polarised): 1.7 min on 16 vCPUs (AMD EPYC).", "r²SCAN+U single point with independent-particle optics, 2 runs (36 atoms, 96 k-points, spin-polarised): 92 s (1 k-point for the optics, 104 empty bands) and 40 min (137 empty bands) on 16 vCPUs (AMD EPYC).", "Together these used 12 vCPU-hours."]}}